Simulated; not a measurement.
{"formula": "CaRuAsF", "space_group": "P4/nmm", "property": "optical response and colour of a metal", "method": {"name": "r²SCAN", "program": "dft", "known_error": "In our tests on 21 metals, its reflectance near 633 nm missed the measured one by 4 percentage points in the median, but by 19 to 28 in copper, TiN and AuAl₂, and in an earlier test by 38 in VN."}, "notes": ["The spectrum is that of independent particles, without local fields or spin–orbit coupling. The free electrons' damping isn't calculated, but taken as 0.1 eV. The transitions between bands are smeared by 0.1 eV, and their lifetimes, which would smooth peaks and dips, are left out.", "A reflectance is a flat surface's at normal incidence, and the colour is that of its mirror reflection in daylight. They and ε are means over polarisations. The film is free-standing and has that mean ε, and the sunlight is AM1.5G. The sphere is far smaller than the wavelength, and a value for a range is a mean over photon energy. The dip is the lowest clear local minimum from 390 to 750 nm, and its place is only rough.", "The lowest plasmon is taken as the first energy at which ε₁ rises through zero with an ε₂ under 2, or under 5 if that zero is sharp. The strongest peak of energy loss can lie far higher."], "values": {"unscreened_plasma_energy_of_free_electrons_eV": 2.66, "least_unscreened_plasma_energy_over_polarisations_eV": 0.16, "polarisation_of_plasmon_and_onset": "across c", "lowest_plasmon_eV": 4.09, "interband_onset_eV": null, "width_of_clear_window_above_plasmon_eV": 0.0, "reflectance_percent": {"450 nm": 38, "550 nm": 49, "633 nm": 42, "650 nm": 40}, "permittivity_at_633_nm": {"ε1": 16, "ε2": 12}, "dip_in_reflectance": {"wavelength_nm": 420, "reflectance_percent": 30}, "interband_ε2": {"0.5 eV": 2.2, "0.75 eV": 4.8, "1 eV": 4.6, "1.25 eV": 4.8, "1.5 eV": 4.6, "2 eV": 13, "3 eV": 8.5, "5 eV": 4.2}, "colour_CIELAB": {"L*": 74, "a*": -8, "b*": 9, "C*": 12}, "sunlight_absorbed_by_an_opaque_piece_percent": 62, "daylight_through_a_10_nm_film_percent": 26, "width_of_hyperbolic_range_eV": 0.31, "absorption_of_a_small_sphere_in_water_um2_per_um3": {"400 to 700 nm": 15, "700 to 1350 nm": 3.9}, "mean_interband_ε2_from_800_to_2500_nm": 4.5}, "structure": {"origin_choice": 2, "cell": {"a": 4.053, "c": 8.082}, "sites": [["Ca", "2c", 0.25, 0.25, 0.3492], ["Ru", "2a", 0.75, 0.25, 0], ["As", "2c", 0.25, 0.25, 0.8367], ["F", "2b", 0.75, 0.25, 0.5]], "relaxed_in": "r²SCAN", "starting_structure": "a calculated one, made by putting other elements into a structure from the Materials Project or the Crystallography Open Database and relaxing it with the learned potential PET-OMat"}, "ground_state": {"method": "r²SCAN", "program": "dft", "energy_above_hull_meV_per_atom": 0, "magnetic_order": "none"}, "notes_on_the_results": {"notes": ["The free electrons' plasma energy is 2.66 eV (3.3 across c and 0.2 along c). The plasmon is given for light polarised across c, where the crystal conducts best. That polarisation's ε₁ first rises through zero at 0.83 eV, but with an ε₂ of 9.1 that is too damped to count as a plasmon. The lowest zero that is sharp, or has little loss, is the plasmon at 4.09 eV. By axis, the lowest plasmons are: 4.09 eV (a zero at 0.83 eV is too damped) across c and 7.40 eV along c.", "Up to 8 eV, the mean ε₂ of the transitions between bands has local peaks of 20 at 2.2 eV, 12 at 3.2 eV and 9.1 at 5.7 eV. For light polarised across c, the ε₂ of the transitions between bands is already over 1 at 0.3 eV, the lowest energy that is looked at, so no onset is given. It is over 1 at the plasmon, so no clear window, in which it would stay under 1, opens there.", "At 633 nm, by axis, ε is 17 + 15i across c and 14 + 4.6i along c. Depending on the polarisation, it reflects 45% across c and 35% along c, a contrast of 10 points.", "Between 0.5 and 5 eV, a small sphere of it in water absorbs with its most prominent peak at 3.92 eV, where its cross-section for each volume is 66 μm² per μm³ and ε is −2.2 + 3.8i for the polarisation that absorbs most. The sphere's plasmon needs ε₁ near −3.5 and a small ε₂.", "From 0.3 eV, the lowest energy that is looked at, to 0.61 eV the crystal is hyperbolic: ε₁ is negative for one polarisation and positive for another, and in both larger in size than ε₂. The loss matters least at 0.44 eV, where ε is −39 + 15i across c and 8.2 + 0.22i along c. Its upper end is set by the negative ε₁, and just beyond it ε is −9.6 + 10i across c."]}, "run_times": {"this_property": ["r²SCAN single point with independent-particle optics (8 atoms, 432 k-points, 110 bands, k·p interpolation between the k-points): 68 s on 4 vCPUs (AMD EPYC)."]}}